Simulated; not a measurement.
{"material": "P2₁/m Nb₂Se₃(10-1) on Fm-3m YPo(100)", "family": "joints between two conductors", "design": {"substrate": "YPo", "film": "Nb2Se3", "fit": 1}, "method": "One abrupt interface between two stoichiometric slabs in vacuum, at 0 K, with the film strained to the substrate. Indices are on the axes of each space group's standard setting. Each crystal was relaxed beforehand in r²SCAN+rVV10 in VASP. The learned potential PET-MAD ranked its faces and endings, and with D3 chose the arrangement, and but for magnetic metals and some other magnets set the film's thinning and inner displacements and each slab's far face, which DFT holds as they are. r²SCAN+rVV10 in our DFT code (PAW, 480 eV, dipole correction) relaxed up to 6 Å on each side of the interface, and the same atoms of each slab alone, for up to three pairs of endings. The values are those of the pair with the highest work of separation less the cost of its two cuts, which is the potential's less what the bare slabs gain in DFT.", "check_against_measurements": {"summary": "The works were compared with published values for 30 pairs. The 6 pairs of solid elements, whose values rest on estimated surface energies, were 0.27 J/m² off (root mean square), but the 24 of a metal on a carbide, nitride or boride, mostly measured as liquid drops and then raised by 28% (the median by which the solid metals' calculated surface energies exceed their liquids' measured surface tensions), were 1.3 J/m² too high on average, and their differences hardly beat predicting none (1.15 against 1.26 J/m²). The work functions of 41 faces, nearly all of elements, were 0.31 eV off, and 0.11 eV too low on average. Works between other compounds, and the distance, are unchecked. About a fifth of the library was added after this comparison: most of its magnets, ordered alloys and semimetals, every crystal of over 24 atoms, and those with Pr, Nd or a noble gas.", "properties": {"work of separation": {"bar": "missed, with an error in a change of 1.18 J/m², against a bar of 0.45 and 1.44 for predicting no change", "least_change_taken_as_resolved": "1.45 J/m²"}, "contact potential": {"bar": "missed, with an error in a change of 0.41 eV, against a bar of 0.30 and 0.82 for predicting no change", "least_change_taken_as_resolved": "0.45 eV"}}}, "warnings": ["Nothing tests whether the two crystals would react, or whether this interface could be grown. Other faces, endings or oxygen contents can give very different values."], "caution": "Some of these results are doubtful; see the notes after them.", "substrate": {"formula": "YPo", "space_group": "Fm-3m", "lattice_lengths_A": [6.305, 6.305, 6.305], "face": "(100)", "cells_in_the_ending": 1, "outer_planes_before_relaxing": "YPo, YPo at 3.2 Å", "bare_work_function_eV": 3.32}, "film": {"formula": "Nb2Se3", "space_group": "P2_1/m", "lattice_lengths_A": [6.554, 3.453, 9.237], "face": "(10-1)", "cells_in_the_ending": 1, "outer_planes_before_relaxing": "Se₂, NbSe at 0.6 Å, Nb₂ at 1.8 Å, NbSe at 3.1 Å", "note": "The lattice lengths are the unstrained crystal's, and the bare levels the strained film's.", "bare_work_function_eV": 4.85}, "fit": "3 cells of Nb₂Se₃(10-1) on 5 of YPo(100), with [010] along [01-3], in 99.4 Å² and 100 atoms; the film is strained by +0.1% and −3.8% in the plane and +1.5% along its normal", "values": {"work_of_separation_J_per_m2": 0.83, "shortest_distance_across_A": 2.67, "contact_potential_eV": 1.53}, "standard_errors": {}, "definitions": {"work_of_separation_J_per_m2": "The energy to part the interface into two relaxed slabs, with the film still strained.", "shortest_distance_across_A": "The shortest distance between an atom of the substrate and one of the film.", "contact_potential_eV": "The film's work function less the substrate's, on the bare faces that join."}, "search": ["the learned potential PET-MAD, with D3's dispersion, relaxed 32 placings, and has a work of separation of 0.91 J/m² for this one", "YPo ends, before relaxing and in one cell of its face, in YPo, YPo at 3.2 Å", "Nb₂Se₃ ends, before relaxing and in one cell of its face, in Se₂, NbSe at 0.6 Å, Nb₂ at 1.8 Å, NbSe at 3.1 Å"], "other_endings": [], "bonding": "shortest distance across 2.67 Å (Se–Y, the film's atom first); contacts within 1.17 times their covalent radii and 0.7 Å of both atoms' shortest: Se–Y 13.1 per nm² at 2.67–3.09 Å, Nb–Y 2.0 per nm² at 3.26–3.29 Å", "structure": {"cell_A": [[4.458, 8.917, 0.0], [-8.917, 4.458, 0.0], [0.0, 0.0, 36.0]], "symbols": "Y Po Y Po Y Po Y Po Y Po Y Po Y Po Y Po Y Po Y Po Y Po Y Po Y Po Y Po Y Po Y Po Y Po Y Po Y Po Y Po Se Se Se Nb Nb Nb Nb Se Se Se Se Se Se Nb Nb Nb Nb Se Se Se Se Se Se Nb Nb Nb Nb Se Se Se Se Se Se Nb Nb Nb Nb Se Se Se Se Se Se Nb Nb Nb Nb Se Se Se Se Se Se Nb Nb Nb Nb Se Se Se", "substrate_atoms": 40, "positions_from_the_learned_potential_A": [[-2.15, 6.71, 7.4], [0.07, 4.48, 6.51], [-4.38, 4.48, 9.65], [-2.16, 6.71, 10.48], [-2.18, 6.7, 13.58], [-4.42, 4.49, 13.41], [-4.38, 4.4, 17.86], [-2.14, 6.71, 16.64], [-2.15, 11.17, 7.4], [0.07, 8.94, 6.51], [-4.38, 8.93, 9.65], [-2.16, 11.16, 10.48], [-2.17, 11.18, 13.64], [-4.39, 8.95, 13.37], [-4.07, 9.04, 17.91], [-2.09, 11.2, 16.75], [-6.61, 6.71, 7.4], [-4.38, 4.48, 6.51], [-8.84, 4.48, 9.65], [-6.62, 6.71, 10.48], [-6.6, 6.75, 13.74], [-8.83, 4.51, 13.7], [-0.08, 0.05, 17.54], [-6.54, 6.76, 16.92], [2.31, 6.71, 7.4], [-4.38, 8.94, 6.51], [0.08, 4.48, 9.65], [2.3, 6.71, 10.48], [2.3, 6.74, 13.58], [0.07, 4.48, 13.43], [-0.24, 4.27, 17.8], [2.36, 6.44, 16.64], [-2.15, 2.25, 7.4], [-8.84, 4.48, 6.51], [0.08, 8.93, 9.65], [-2.16, 2.25, 10.48], [-2.17, 2.26, 13.52], [0.05, 8.94, 13.38], [0.55, 8.76, 17.96], [-2.27, 2.21, 16.57], [-1.67, 4.64, 29.37], [0.49, 1.7, 29.49], [-5.03, 6.32, 28.96], [-4.09, 3.99, 28.51], [-1.17, 2.53, 27.75], [-7.18, 7.38, 27.6], [-4.29, 5.95, 26.44], [-3.3, 3.59, 26.17], [0.06, 3.77, 25.92], [-6.83, 5.36, 25.76], [-4.13, 5.85, 23.51], [-2.1, 2.96, 23.39], [1.23, 3.17, 23.09], [-6.67, 5.3, 22.82], [-3.74, 3.82, 21.67], [-0.86, 4.2, 21.58], [-6.87, 7.21, 20.73], [-5.92, 4.88, 20.26], [-2.43, 5.03, 19.74], [-0.36, 2.11, 19.78], [-3.16, 1.66, 29.37], [3.46, 7.64, 29.49], [-6.52, 3.34, 28.96], [-1.12, 9.94, 28.51], [1.8, 8.47, 27.75], [-8.66, 4.41, 27.6], [-5.78, 2.97, 26.44], [-0.33, 9.54, 26.17], [-1.42, 0.79, 25.92], [-3.86, 11.3, 25.76], [-5.62, 2.9, 23.5], [0.9, 8.96, 23.38], [-0.23, 0.2, 23.08], [-3.73, 11.2, 22.82], [-0.76, 9.83, 21.69], [-2.36, 1.28, 21.5], [-8.34, 4.27, 20.71], [-2.97, 10.86, 20.27], [-4.04, 2.11, 19.71], [2.61, 8.11, 19.84], [-0.19, 7.61, 29.37], [1.97, 4.67, 29.49], [-3.54, 9.29, 28.96], [-2.6, 6.96, 28.51], [0.32, 5.5, 27.75], [-5.69, 10.36, 27.6], [-2.8, 8.92, 26.44], [-1.81, 6.56, 26.17], [1.55, 6.74, 25.92], [-5.34, 8.33, 25.76], [-2.64, 8.82, 23.5], [-0.58, 5.96, 23.4], [2.72, 6.16, 23.1], [-5.21, 8.27, 22.85], [-2.29, 6.71, 21.72], [0.6, 7.25, 21.56], [-5.38, 10.21, 20.75], [-4.45, 7.82, 20.36], [-1.21, 8.07, 19.87], [1.11, 5.14, 20.0]], "relaxed_positions_A": [[-2.15, 6.71, 7.4], [0.07, 4.48, 6.51], [-4.38, 4.48, 9.65], [-2.16, 6.71, 10.48], [-2.16, 6.71, 13.58], [-4.4, 4.49, 13.33], [-4.41, 4.4, 17.95], [-2.19, 6.73, 16.65], [-2.15, 11.17, 7.4], [0.07, 8.94, 6.51], [-4.38, 8.93, 9.65], [-2.16, 11.16, 10.48], [-2.16, 11.18, 13.61], [-4.38, 8.95, 13.31], [-4.08, 9.15, 17.98], [-2.06, 11.21, 16.71], [-6.61, 6.71, 7.4], [-4.38, 4.48, 6.51], [-8.84, 4.48, 9.65], [-6.62, 6.71, 10.48], [-6.6, 6.73, 13.7], [-8.83, 4.5, 13.71], [-0.04, 0.08, 17.5], [-6.55, 6.78, 16.91], [2.31, 6.71, 7.4], [-4.38, 8.94, 6.51], [0.08, 4.48, 9.65], [2.3, 6.71, 10.48], [2.31, 6.72, 13.59], [0.08, 4.48, 13.43], [-0.24, 4.3, 17.79], [2.35, 6.46, 16.68], [-2.15, 2.25, 7.4], [-8.84, 4.48, 6.51], [0.08, 8.93, 9.65], [-2.16, 2.25, 10.48], [-2.16, 2.26, 13.52], [0.07, 8.94, 13.32], [0.5, 8.79, 18.05], [-2.3, 2.21, 16.56], [-1.68, 4.62, 29.44], [0.48, 1.68, 29.55], [-5.04, 6.3, 29.02], [-4.09, 3.98, 28.58], [-1.17, 2.51, 27.82], [-7.18, 7.37, 27.67], [-4.3, 5.93, 26.51], [-3.3, 3.58, 26.24], [0.06, 3.75, 25.98], [-6.84, 5.34, 25.82], [-4.16, 5.85, 23.55], [-2.1, 2.95, 23.43], [1.23, 3.15, 23.13], [-6.7, 5.28, 22.81], [-3.74, 3.84, 21.71], [-0.87, 4.2, 21.64], [-6.88, 7.2, 20.76], [-5.91, 4.89, 20.28], [-2.41, 5.03, 19.77], [-0.36, 2.12, 19.78], [-3.16, 1.65, 29.44], [3.45, 7.63, 29.55], [-6.52, 3.33, 29.02], [-1.12, 9.92, 28.58], [1.8, 8.46, 27.82], [-8.67, 4.4, 27.67], [-5.78, 2.96, 26.51], [-0.33, 9.52, 26.24], [-1.43, 0.78, 25.98], [-3.86, 11.29, 25.82], [-5.63, 2.9, 23.51], [0.88, 8.97, 23.42], [-0.24, 0.18, 23.08], [-3.72, 11.19, 22.81], [-0.77, 9.83, 21.74], [-2.34, 1.26, 21.55], [-8.34, 4.28, 20.69], [-2.98, 10.85, 20.23], [-4.05, 2.11, 19.75], [2.6, 8.12, 19.84], [-0.19, 7.6, 29.44], [1.97, 4.66, 29.55], [-3.55, 9.27, 29.02], [-2.61, 6.95, 28.58], [0.31, 5.49, 27.82], [-5.7, 10.34, 27.67], [-2.81, 8.9, 26.51], [-1.82, 6.55, 26.24], [1.55, 6.73, 25.98], [-5.35, 8.31, 25.82], [-2.66, 8.82, 23.53], [-0.57, 5.96, 23.43], [2.73, 6.14, 23.17], [-5.23, 8.26, 22.86], [-2.31, 6.69, 21.78], [0.62, 7.27, 21.58], [-5.39, 10.22, 20.8], [-4.46, 7.82, 20.37], [-1.24, 8.05, 19.93], [1.1, 5.13, 20.02]], "largest_force_eV_per_A": 0.029}, "notes_on_the_results": {"warnings": ["The joined cell has rearranged, moving an atom of Y in YPo by 1.4 Å, and another search could end elsewhere.", "In the joined cell, through much of the slab of YPo, some distances between neighbours have changed by about 0.5 Å beyond any strain, so it may no longer have the structure that is named."]}, "run_times": ["structure search with the learned potential PET-MAD and D3 (100 atoms): 234 s on 16 vCPUs (AMD EPYC).", "r²SCAN+rVV10 relaxation of a slab in our DFT code, 2 runs (40 to 100 atoms): 105 to 818 s each on 16 vCPUs (AMD EPYC, Intel Xeon).", "r²SCAN+rVV10 single point of a slab in our DFT code, 2 runs (40 to 100 atoms): 105 to 1,029 s each on 16 vCPUs (AMD EPYC).", "r²SCAN+rVV10 relaxation of a slab in our DFT code (60 atoms): 68 s on 16 vCPUs (AMD EPYC).", "r²SCAN+rVV10 single point of a slab in our DFT code (60 atoms): 46 s on 16 vCPUs (AMD EPYC)."]}